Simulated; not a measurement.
{"material": "amorphous Ta₁O₂.₁₄N₀.₂₄ on SiGe₃", "family": "amorphous insulators on silicon, germanium and other cubic channels", "design": {"channel": "SiGe3", "host": "Ta", "guest": null, "share": 0.2, "nitrogen": 0.1}, "what": "one periodic stack of amorphous Ta₁O₂.₁₄N₀.₂₄ and SiGe₃(001), with two interfaces", "formula": "Ta36Ge64N10O91Si24", "method": "A stack is periodic, with two abrupt interfaces on SiGe₃(001), and has no native oxide, interlayer, hydrogen or fixed charge. The insulator has just enough extra anions to take the electrons of the faces' cut bonds. The channel is an unstrained, ordered cell of eight atoms, and not a random alloy. The insulator was melted and quenched between the faces by the learned potential PET-MAD, with every mass set to 25 u, under restraints that keep the channel whole, its back bonds free of anions, the anions apart and the film unpolarised. Then r²SCAN relaxed it for up to about eight steps at one k-point, with the channel's inner planes held, and lined up the two sides by the potentials at their atoms. The insulator's edges are medians over 6 cells of the glass alone, which PET-MAD quenched and r²SCAN relaxed. They are from PBE0 with 1/ε∞ of exact exchange, in one snapshot of PET-MAD's zero-point and 300 K vibrations. The channel's edges are HSE06's at r²SCAN's lattice, with the valence edge raised as spin–orbit coupling raises r²SCAN's. The code is our DFT code, but for the channel's lattice and spin–orbit shift and the glass's ε∞, which are VASP's.", "check_against_measurements": {"summary": "This method failed its check, against internal photoemission from one group on 12 channels and photoemission from seven groups on silicon. Between channels, a change in the insulator's conduction edge over the channel's valence edge was 0.68 eV off (root mean square), where 0.5 was allowed and predicting no change gives 0.70. A change of insulator was 0.69 eV off for electrons, against 0.64, and 0.87 for holes, against 0.92. Without silica, both were about twice as far off as predicting no change. Against internal photoemission, the conduction edges of insulators other than silica lay 0.5 eV too low on silicon, on average, and 0.5 eV too high on germanium. Barriers for holes were 0.7 eV too high on average, and Al₂O₃'s and HfO₂'s on silicon 0.9 to 2.3 eV too high. Nine of the alloy channels weren't compared, SiGe among them. The channel's gap, which the barrier for electrons subtracts, is unchecked, as are the density, the permittivity and the bonds.", "properties": {}}, "caveats": ["The potential feels no long-range field, and it sets where the ions near the interface end up, and so the interface's dipole. Melting eight pairs again in r²SCAN moved their mean barriers by up to 0.7 eV, and the standard errors leave that out.", "A stack has a gap if r²SCAN gives it over 0.3 eV at its one k-point. The others are averaged in, and the mean is unsound if they are the majority.", "By our own rule, a cell is partly crystallised if its cations' strongest Bragg peak is over half a perfect crystal's. Glassy ones have 0.15 to 0.4 of it, and some lie between.", "The hybrid's gaps of these glasses can miss those of real films by about 2 eV either way. Silica's is 9.9 eV against a measured 8.9 (Afanas'ev and Stesmans, 2000)."], "this_stack": {"electron_barrier_ev": 1.018, "hole_barrier_ev": 2.947, "r2scan_gap_at_one_k_point_ev": 1.228}, "mean_of_all_stacks": {"electron_barrier_ev": 0.939, "hole_barrier_ev": 3.028, "percent_with_a_gap": 100.0}, "partly_crystallised": false, "strongest_bragg_peak_of_the_cations": 0.175, "mean_atom_of_the_channel_faces": {"bonds_to_insulator_anions": 2.0, "bonds_to_insulator_cations": 0.0, "bonds_along_the_face": 0.0, "share_with_under_four_bonds": 0.0}, "largest_force_left_ev_angstrom": 0.107, "quench_ps": 13.8, "structure_from_learned_potential": {"lattice_angstrom": [[11.229, 0.0, 0.0], [0.0, 11.229, 0.0], [0.0, 0.0, 32.996]], "sites_fractional": [["Ge", 0.9797, 0.9923, 0.4169], ["Ge", 0.2822, 0.2867, 0.418], ["Ge", 0.0317, 0.5096, 0.4218], ["Ge", 0.2287, 0.729, 0.4251], ["Ge", 0.5245, 0.0173, 0.425], ["Ge", 0.7214, 0.2377, 0.423], ["Ge", 0.4969, 0.4902, 0.4276], ["Ge", 0.7739, 0.7843, 0.4235], ["Ge", 0.3778, 0.1224, 0.3826], ["Ge", 0.3781, 0.624, 0.384], ["Ge", 0.8642, 0.131, 0.3789], ["Ge", 0.873, 0.6209, 0.3855], ["Si", 0.1377, 0.3838, 0.3763], ["Si", 0.1289, 0.8767, 0.3823], ["Si", 0.6223, 0.3815, 0.381], ["Si", 0.6312, 0.8835, 0.3804], ["Si", 0.2507, 0.9994, 0.3413], ["Si", 0.2576, 0.5078, 0.3382], ["Si", 0.7487, 0.0018, 0.338], ["Si", 0.7502, 0.5001, 0.3414], ["Ge", 0.003, 0.254, 0.3405], ["Ge", 0.0006, 0.7497, 0.3418], ["Ge", 0.5016, 0.2511, 0.3402], ["Ge", 0.5023, 0.7533, 0.342], ["Ge", 0.1264, 0.1236, 0.2978], ["Ge", 0.3736, 0.3764, 0.2978], ["Ge", 0.1264, 0.6236, 0.2978], ["Ge", 0.3736, 0.8764, 0.2978], ["Ge", 0.6264, 0.1236, 0.2978], ["Ge", 0.8736, 0.3764, 0.2978], ["Ge", 0.6264, 0.6236, 0.2978], ["Ge", 0.8736, 0.8764, 0.2978], ["Ge", 0.0014, 0.9986, 0.2543], ["Ge", 0.2486, 0.2514, 0.2543], ["Ge", 0.0014, 0.4986, 0.2543], ["Ge", 0.2486, 0.7514, 0.2543], ["Ge", 0.5014, 0.9986, 0.2543], ["Ge", 0.7486, 0.2514, 0.2543], ["Ge", 0.5014, 0.4986, 0.2543], ["Ge", 0.7486, 0.7514, 0.2543], ["Ge", 0.3736, 0.1236, 0.2118], ["Ge", 0.3736, 0.6236, 0.2118], ["Ge", 0.8736, 0.1236, 0.2118], ["Ge", 0.8736, 0.6236, 0.2118], ["Si", 0.1264, 0.3764, 0.2117], ["Si", 0.1264, 0.8764, 0.2117], ["Si", 0.6264, 0.3764, 0.2117], ["Si", 0.6264, 0.8764, 0.2117], ["Si", 0.2486, 0.9986, 0.1702], ["Si", 0.2486, 0.4986, 0.1702], ["Si", 0.7486, 0.9986, 0.1702], ["Si", 0.7486, 0.4986, 0.1702], ["Ge", 0.0014, 0.2514, 0.1702], ["Ge", 0.0014, 0.7514, 0.1702], ["Ge", 0.5014, 0.2514, 0.1702], ["Ge", 0.5014, 0.7514, 0.1702], ["Ge", 0.1264, 0.1236, 0.1276], ["Ge", 0.3736, 0.3764, 0.1276], ["Ge", 0.1264, 0.6236, 0.1276], ["Ge", 0.3736, 0.8764, 0.1276], ["Ge", 0.6264, 0.1236, 0.1276], ["Ge", 0.8736, 0.3764, 0.1276], ["Ge", 0.6264, 0.6236, 0.1276], ["Ge", 0.8736, 0.8764, 0.1276], ["Ge", 0.0108, 0.9901, 0.086], ["Ge", 0.2545, 0.2461, 0.0856], ["Ge", 0.9991, 0.5075, 0.0822], ["Ge", 0.2508, 0.7469, 0.0825], ["Ge", 0.5058, 0.9996, 0.0814], ["Ge", 0.7506, 0.2456, 0.085], ["Ge", 0.503, 0.5018, 0.0848], ["Ge", 0.7457, 0.7542, 0.0801], ["Ge", 0.3727, 0.1223, 0.0402], ["Ge", 0.3824, 0.6236, 0.0398], ["Ge", 0.8851, 0.1137, 0.0471], ["Ge", 0.8632, 0.6246, 0.0346], ["Si", 0.1442, 0.3841, 0.0473], ["Si", 0.1284, 0.8731, 0.04], ["Si", 0.6245, 0.3744, 0.0451], ["Si", 0.6381, 0.8911, 0.0344], ["Si", 0.2705, 0.9771, 0.0001], ["Si", 0.2775, 0.4767, 0.0018], ["Si", 0.7934, 0.0019, 0.9957], ["Si", 0.7737, 0.4452, 0.0013], ["Ge", 0.0031, 0.2644, 0.0128], ["Ge", 0.9789, 0.7758, 0.9952], ["Ge", 0.482, 0.2751, 0.002], ["Ge", 0.4866, 0.7727, 0.9955], ["O", 0.0361, 0.0183, 0.5308], ["O", 0.6707, 0.0144, 0.7451], ["O", 0.8414, 0.6994, 0.6169], ["Ta", 0.634, 0.441, 0.8403], ["Ta", 0.807, 0.5564, 0.5838], ["O", 0.4252, 0.0987, 0.8619], ["O", 0.8856, 0.0581, 0.6917], ["O", 0.2157, 0.5333, 0.8155], ["O", 0.6311, 0.3363, 0.8839], ["N", 0.3696, 0.8252, 0.7261], ["O", 0.7686, 0.3048, 0.4691], ["Ta", 0.4649, 0.2065, 0.6656], ["O", 0.002, 0.4146, 0.4639], ["O", 0.3905, 0.3789, 0.4404], ["Ta", 0.4819, 0.4901, 0.7353], ["Ta", 0.7933, 0.1048, 0.6484], ["Ta", 0.1184, 0.6851, 0.8138], ["O", 0.6944, 0.6529, 0.5542], ["O", 0.0687, 0.6364, 0.7608], ["O", 0.2296, 0.9976, 0.6795], ["O", 0.217, 0.0309, 0.959], ["O", 0.5985, 0.6952, 0.6395], ["O", 0.9863, 0.4716, 0.9235], ["O", 0.0849, 0.178, 0.7021], ["O", 0.261, 0.8516, 0.557], ["O", 0.6274, 0.1494, 0.655], ["Ta", 0.7404, 0.7809, 0.6527], ["N", 0.4541, 0.0793, 0.7126], ["O", 0.1346, 0.9851, 0.7502], ["O", 0.4814, 0.7607, 0.5223], ["O", 0.0813, 0.3744, 0.7674], ["O", 0.427, 0.9966, 0.5543], ["O", 0.6098, 0.8266, 0.6994], ["O", 0.7934, 0.8108, 0.8731], ["Ta", 0.028, 0.1268, 0.5715], ["Ta", 0.738, 0.4222, 0.7361], ["O", 0.2688, 0.1699, 0.7598], ["Ta", 0.7085, 0.242, 0.9297], ["O", 0.0211, 0.8245, 0.8192], ["O", 0.3976, 0.8517, 0.6351], ["O", 0.3738, 0.9657, 0.7884], ["Ta", 0.611, 0.6717, 0.505], ["O", 0.0372, 0.7101, 0.9497], ["O", 0.5868, 0.8113, 0.7777], ["Ta", 0.0252, 0.3041, 0.9056], ["O", 0.3692, 0.878, 0.9886], ["O", 0.2094, 0.242, 0.4618], ["Ta", 0.7398, 0.8578, 0.7468], ["O", 0.5987, 0.4388, 0.7787], ["O", 0.2043, 0.5447, 0.9671], ["O", 0.8222, 0.774, 0.7031], ["O", 0.0206, 0.3093, 0.8447], ["O", 0.4436, 0.6253, 0.7671], ["O", 0.4308, 0.5993, 0.6838], ["O", 0.8469, 0.2647, 0.6479], ["Ta", 0.4189, 0.7863, 0.7875], ["O", 0.2886, 0.7758, 0.4713], ["O", 0.0193, 0.0935, 0.4552], ["O", 0.6765, 0.5984, 0.8508], ["Ta", 0.1918, 0.1452, 0.6541], ["Ta", 0.8917, 0.3608, 0.5028], ["O", 0.7253, 0.2549, 0.7356], ["Ta", 0.3957, 0.7486, 0.8948], ["O", 0.4791, 0.9436, 0.4688], ["Ta", 0.3188, 0.1254, 0.8175], ["O", 0.5559, 0.235, 0.9576], ["O", 0.8775, 0.4328, 0.698], ["N", 0.8625, 0.2438, 0.8949], ["Ta", 0.3672, 0.88, 0.5079], ["O", 0.6335, 0.938, 0.8372], ["Ta", 0.5357, 0.5188, 0.6343], ["N", 0.1019, 0.4304, 0.6914], ["O", 0.7428, 0.3964, 0.9564], ["O", 0.3689, 0.1113, 0.6275], ["O", 0.3055, 0.8844, 0.8978], ["O", 0.289, 0.6198, 0.8925], ["O", 0.7366, 0.9352, 0.6361], ["O", 0.8894, 0.0787, 0.6019], ["Ta", 0.46, 0.7697, 0.6804], ["O", 0.2609, 0.7655, 0.8109], ["O", 0.8886, 0.8817, 0.4391], ["O", 0.4947, 0.7358, 0.9411], ["Ta", 0.2923, 0.4423, 0.8528], ["O", 0.3241, 0.4239, 0.7411], ["Ta", 0.8762, 0.2302, 0.8343], ["Ta", 0.9806, 0.3711, 0.6524], ["N", 0.856, 0.4914, 0.5331], ["O", 0.7672, 0.1136, 0.9659], ["O", 0.489, 0.3565, 0.6409], ["O", 0.7104, 0.7636, 0.472], ["O", 0.6888, 0.4726, 0.61], ["N", 0.4861, 0.7545, 0.8456], ["O", 0.1844, 0.4191, 0.8964], ["Ta", 0.3114, 0.9937, 0.731], ["O", 0.9482, 0.483, 0.6141], ["O", 0.8768, 0.8933, 0.9786], ["N", 0.6288, 0.5005, 0.7022], ["O", 0.3729, 0.3815, 0.9839], ["O", 0.4949, 0.1692, 0.7957], ["O", 0.4593, 0.4649, 0.8479], ["Ta", 0.0076, 0.4917, 0.7388], ["O", 0.0266, 0.2545, 0.961], ["O", 0.624, 0.1285, 0.4428], ["O", 0.446, 0.5576, 0.594], ["O", 0.26, 0.0063, 0.4872], ["Ta", 0.5935, 0.0921, 0.847], ["Ta", 0.325, 0.9562, 0.595], ["Ta", 0.1797, 0.0153, 0.9018], ["O", 0.7839, 0.7577, 0.7924], ["O", 0.7084, 0.1692, 0.815], ["Ta", 0.1457, 0.1184, 0.4932], ["O", 0.1672, 0.0423, 0.6024], ["O", 0.9507, 0.1734, 0.7793], ["O", 0.2005, 0.0373, 0.8414], ["Ta", 0.6702, 0.7667, 0.8352], ["O", 0.8857, 0.9377, 0.7579], ["O", 0.2869, 0.2894, 0.8308], ["Ta", 0.1073, 0.5825, 0.9203], ["Ta", 0.5815, 0.1581, 0.7469], ["O", 0.7847, 0.3761, 0.824], ["O", 0.8537, 0.5156, 0.7648], ["O", 0.5055, 0.2982, 0.7187], ["Ta", 0.2064, 0.3129, 0.7272], ["O", 0.1394, 0.1773, 0.8995], ["O", 0.0651, 0.6393, 0.8662], ["O", 0.0745, 0.2462, 0.6232], ["O", 0.6554, 0.1041, 0.8977], ["O", 0.9323, 0.2429, 0.5404], ["Ta", 0.9338, 0.902, 0.8604], ["O", 0.894, 0.0509, 0.8438], ["N", 0.29, 0.264, 0.6776], ["N", 0.0394, 0.9301, 0.9029], ["Ta", 0.9898, 0.062, 0.7412], ["N", 0.5609, 0.5491, 0.4721], ["O", 0.1221, 0.6232, 0.4423], ["O", 0.8901, 0.3762, 0.0168], ["O", 0.1589, 0.2068, 0.5418]]}, "structure_after_r2scan": {"lattice_angstrom": [[11.229, 0.0, 0.0], [0.0, 11.229, 0.0], [0.0, 0.0, 32.996]], "sites_fractional": [["Ge", 0.9794, 0.9876, 0.4174], ["Ge", 0.2784, 0.2851, 0.4198], ["Ge", 0.03, 0.5121, 0.4221], ["Ge", 0.2253, 0.7286, 0.4238], ["Ge", 0.524, 0.014, 0.4243], ["Ge", 0.7186, 0.2325, 0.4213], ["Ge", 0.4948, 0.4848, 0.4272], ["Ge", 0.7745, 0.7832, 0.4235], ["Ge", 0.3727, 0.1199, 0.3844], ["Ge", 0.3767, 0.6222, 0.3847], ["Ge", 0.8661, 0.1281, 0.3795], ["Ge", 0.8707, 0.6193, 0.386], ["Si", 0.1363, 0.3834, 0.3778], ["Si", 0.1267, 0.8754, 0.3818], ["Si", 0.6215, 0.3791, 0.3809], ["Si", 0.6318, 0.8814, 0.3806], ["Si", 0.2494, 0.9983, 0.3408], ["Si", 0.2561, 0.5061, 0.3384], ["Si", 0.7487, 0.0014, 0.3379], ["Si", 0.7491, 0.4986, 0.341], ["Ge", 0.003, 0.2538, 0.3404], ["Ge", 0.9987, 0.7478, 0.3414], ["Ge", 0.4987, 0.2485, 0.3405], ["Ge", 0.5016, 0.7517, 0.3417], ["Ge", 0.1264, 0.1236, 0.2978], ["Ge", 0.3736, 0.3764, 0.2978], ["Ge", 0.1264, 0.6236, 0.2978], ["Ge", 0.3736, 0.8764, 0.2978], ["Ge", 0.6264, 0.1236, 0.2978], ["Ge", 0.8736, 0.3764, 0.2978], ["Ge", 0.6264, 0.6236, 0.2978], ["Ge", 0.8736, 0.8764, 0.2978], ["Ge", 0.0014, 0.9986, 0.2543], ["Ge", 0.2486, 0.2514, 0.2543], ["Ge", 0.0014, 0.4986, 0.2543], ["Ge", 0.2486, 0.7514, 0.2543], ["Ge", 0.5014, 0.9986, 0.2543], ["Ge", 0.7486, 0.2514, 0.2543], ["Ge", 0.5014, 0.4986, 0.2543], ["Ge", 0.7486, 0.7514, 0.2543], ["Ge", 0.3736, 0.1236, 0.2118], ["Ge", 0.3736, 0.6236, 0.2118], ["Ge", 0.8736, 0.1236, 0.2118], ["Ge", 0.8736, 0.6236, 0.2118], ["Si", 0.1264, 0.3764, 0.2117], ["Si", 0.1264, 0.8764, 0.2117], ["Si", 0.6264, 0.3764, 0.2117], ["Si", 0.6264, 0.8764, 0.2117], ["Si", 0.2486, 0.9986, 0.1702], ["Si", 0.2486, 0.4986, 0.1702], ["Si", 0.7486, 0.9986, 0.1702], ["Si", 0.7486, 0.4986, 0.1702], ["Ge", 0.0014, 0.2514, 0.1702], ["Ge", 0.0014, 0.7514, 0.1702], ["Ge", 0.5014, 0.2514, 0.1702], ["Ge", 0.5014, 0.7514, 0.1702], ["Ge", 0.1264, 0.1236, 0.1276], ["Ge", 0.3736, 0.3764, 0.1276], ["Ge", 0.1264, 0.6236, 0.1276], ["Ge", 0.3736, 0.8764, 0.1276], ["Ge", 0.6264, 0.1236, 0.1276], ["Ge", 0.8736, 0.3764, 0.1276], ["Ge", 0.6264, 0.6236, 0.1276], ["Ge", 0.8736, 0.8764, 0.1276], ["Ge", 0.0074, 0.9916, 0.0862], ["Ge", 0.2533, 0.2464, 0.0866], ["Ge", 0.9974, 0.5067, 0.0829], ["Ge", 0.2482, 0.7482, 0.0832], ["Ge", 0.5021, 0.9993, 0.0815], ["Ge", 0.7483, 0.2466, 0.0857], ["Ge", 0.499, 0.5045, 0.0853], ["Ge", 0.7437, 0.7542, 0.0807], ["Ge", 0.3646, 0.1197, 0.0402], ["Ge", 0.3733, 0.6215, 0.0396], ["Ge", 0.8768, 0.1112, 0.0469], ["Ge", 0.8603, 0.623, 0.0357], ["Si", 0.1391, 0.3799, 0.0481], ["Si", 0.1223, 0.8704, 0.0406], ["Si", 0.6176, 0.3734, 0.0466], ["Si", 0.6308, 0.886, 0.0345], ["Si", 0.2613, 0.9733, 0.0005], ["Si", 0.2691, 0.4722, 0.0026], ["Si", 0.7841, 0.9945, 0.9969], ["Si", 0.7706, 0.4415, 0.005], ["Ge", 0.9969, 0.2607, 0.0145], ["Ge", 0.9732, 0.7715, 0.9967], ["Ge", 0.4746, 0.2739, 0.0047], ["Ge", 0.4768, 0.7697, 0.996], ["O", 0.0373, 0.0067, 0.5296], ["O", 0.6532, 0.0017, 0.7424], ["O", 0.8249, 0.6772, 0.6198], ["Ta", 0.6155, 0.4322, 0.8427], ["Ta", 0.7882, 0.5377, 0.5843], ["O", 0.396, 0.0737, 0.8637], ["O", 0.8709, 0.0356, 0.6899], ["O", 0.1955, 0.5163, 0.8164], ["O", 0.6285, 0.3559, 0.8911], ["N", 0.3525, 0.8114, 0.7269], ["O", 0.7658, 0.2999, 0.4676], ["Ta", 0.4536, 0.1849, 0.6686], ["O", 0.9965, 0.4217, 0.4653], ["O", 0.3919, 0.3718, 0.4413], ["Ta", 0.4664, 0.475, 0.736], ["Ta", 0.7794, 0.083, 0.6466], ["Ta", 0.099, 0.6721, 0.8137], ["O", 0.6822, 0.6407, 0.5557], ["O", 0.0542, 0.6225, 0.7606], ["O", 0.2089, 0.9807, 0.6812], ["O", 0.2018, 0.0196, 0.9591], ["O", 0.5782, 0.6759, 0.6406], ["O", 0.9666, 0.4625, 0.9245], ["O", 0.0662, 0.1646, 0.7024], ["O", 0.2541, 0.8431, 0.5543], ["O", 0.6126, 0.1298, 0.6547], ["Ta", 0.7217, 0.7613, 0.6533], ["N", 0.4373, 0.0652, 0.7157], ["O", 0.1125, 0.9698, 0.7512], ["O", 0.4773, 0.7529, 0.5211], ["O", 0.0637, 0.3591, 0.7678], ["O", 0.4245, 0.9836, 0.5569], ["O", 0.5904, 0.8064, 0.7007], ["O", 0.7784, 0.7942, 0.8732], ["Ta", 0.0197, 0.1133, 0.5699], ["Ta", 0.724, 0.4109, 0.7379], ["O", 0.2451, 0.155, 0.7618], ["Ta", 0.697, 0.2377, 0.9324], ["O", 0.0023, 0.8107, 0.8192], ["O", 0.378, 0.8329, 0.6359], ["O", 0.3476, 0.9496, 0.7897], ["Ta", 0.6093, 0.6649, 0.5044], ["O", 0.0264, 0.7004, 0.9509], ["O", 0.5667, 0.8113, 0.7806], ["Ta", 0.0059, 0.2921, 0.9065], ["O", 0.3648, 0.8798, 0.9887], ["O", 0.2047, 0.2502, 0.4652], ["Ta", 0.7212, 0.8441, 0.7466], ["O", 0.5823, 0.4274, 0.7792], ["O", 0.1919, 0.5326, 0.9671], ["O", 0.8037, 0.7588, 0.7037], ["O", 0.9995, 0.2933, 0.8442], ["O", 0.4297, 0.613, 0.7672], ["O", 0.4107, 0.5815, 0.6849], ["O", 0.8307, 0.2443, 0.6496], ["Ta", 0.3996, 0.7735, 0.7873], ["O", 0.2848, 0.7813, 0.4697], ["O", 0.0258, 0.0874, 0.4555], ["O", 0.6596, 0.5886, 0.8513], ["Ta", 0.1779, 0.1265, 0.6542], ["Ta", 0.888, 0.3517, 0.5012], ["O", 0.716, 0.2431, 0.7381], ["Ta", 0.3763, 0.7319, 0.8955], ["O", 0.4845, 0.9388, 0.4691], ["Ta", 0.2911, 0.1126, 0.8187], ["O", 0.5462, 0.2302, 0.9601], ["O", 0.8639, 0.4134, 0.6997], ["N", 0.8444, 0.2323, 0.8949], ["Ta", 0.3693, 0.8767, 0.5066], ["O", 0.6117, 0.9234, 0.8459], ["Ta", 0.518, 0.4998, 0.6349], ["N", 0.0873, 0.4143, 0.692], ["O", 0.7428, 0.3825, 0.9613], ["O", 0.3548, 0.0933, 0.6302], ["O", 0.2752, 0.8596, 0.8986], ["O", 0.2786, 0.5948, 0.8928], ["O", 0.7191, 0.9146, 0.6352], ["O", 0.8792, 0.0634, 0.6008], ["Ta", 0.4406, 0.751, 0.6809], ["O", 0.2429, 0.7481, 0.8118], ["O", 0.8883, 0.8792, 0.441], ["O", 0.4762, 0.7267, 0.9415], ["Ta", 0.2734, 0.4316, 0.8546], ["O", 0.3094, 0.406, 0.7423], ["Ta", 0.8581, 0.2153, 0.834], ["Ta", 0.9635, 0.3504, 0.653], ["N", 0.8374, 0.4721, 0.5345], ["O", 0.7525, 0.0989, 0.9644], ["O", 0.4713, 0.3406, 0.6463], ["O", 0.7096, 0.7558, 0.4716], ["O", 0.6685, 0.4523, 0.6095], ["N", 0.4658, 0.7391, 0.8459], ["O", 0.1609, 0.404, 0.8969], ["Ta", 0.2954, 0.9821, 0.7321], ["O", 0.9289, 0.4614, 0.6152], ["O", 0.8707, 0.888, 0.9803], ["N", 0.6138, 0.4893, 0.7039], ["O", 0.3675, 0.3796, 0.9852], ["O", 0.4652, 0.1541, 0.7984], ["O", 0.4425, 0.4426, 0.8476], ["Ta", 0.9925, 0.4769, 0.739], ["O", 0.0081, 0.2513, 0.962], ["O", 0.6212, 0.1261, 0.4425], ["O", 0.4242, 0.5354, 0.5955], ["O", 0.2715, 0.0144, 0.488], ["Ta", 0.5613, 0.077, 0.8471], ["Ta", 0.3144, 0.9402, 0.5946], ["Ta", 0.1575, 0.9989, 0.9025], ["O", 0.7609, 0.7435, 0.7925], ["O", 0.6738, 0.1465, 0.809], ["Ta", 0.1496, 0.1177, 0.4938], ["O", 0.1562, 0.0256, 0.6028], ["O", 0.9316, 0.1559, 0.7798], ["O", 0.172, 0.0224, 0.8423], ["Ta", 0.6499, 0.7561, 0.8361], ["O", 0.8647, 0.9243, 0.7589], ["O", 0.265, 0.2732, 0.8352], ["Ta", 0.0897, 0.5698, 0.9214], ["Ta", 0.5766, 0.148, 0.7531], ["O", 0.7587, 0.3523, 0.8235], ["O", 0.8391, 0.5037, 0.7663], ["O", 0.4954, 0.2781, 0.7222], ["Ta", 0.1892, 0.2982, 0.727], ["O", 0.1146, 0.1615, 0.9008], ["O", 0.0527, 0.6289, 0.8674], ["O", 0.0608, 0.229, 0.6239], ["O", 0.6266, 0.1228, 0.8944], ["O", 0.9308, 0.2292, 0.5375], ["Ta", 0.9134, 0.8892, 0.86], ["O", 0.8643, 0.0375, 0.8445], ["N", 0.2756, 0.2429, 0.6796], ["N", 0.0151, 0.9169, 0.9037], ["Ta", 0.9715, 0.0466, 0.7407], ["N", 0.5595, 0.5415, 0.4725], ["O", 0.1185, 0.6264, 0.443], ["O", 0.8885, 0.3765, 0.0213], ["O", 0.1564, 0.1948, 0.5449]]}, "definitions": "The barrier for holes is the channel's valence edge less the insulator's, and that for electrons is the insulator's conduction edge less the channel's. By our own rule, the glass's valence edge passes over one filled level for every 20 anions, which in oxides usually puts it 0.2 to 0.7 eV under the highest, and with nitrogen can put it further. Its conduction edge passes over up to as many empty levels that are spread over fewer than ten atoms.", "run_times": ["r²SCAN and HSE06 on the channel's crystal in our DFT code (8 atoms): 227 s on 16 vCPUs (AMD EPYC).", "melt, quench and vibrations of the glass with PET-MAD, 6 runs (98 atoms): 808 to 2,066 s each on 4 vCPUs (AMD EPYC, Intel Xeon).", "r²SCAN relaxation of the glass in our DFT code, 6 runs (98 atoms): 106 to 384 s each on 16 vCPUs (AMD EPYC).", "levels of the glass in our DFT code, once with HSE06 and twice with dielectric-dependent PBE0, 6 runs (98 atoms): 179 to 394 s each on 16 vCPUs (AMD EPYC).", "melt and quench of the insulator on the channel with PET-MAD, 10 runs (225 atoms): 708 to 1,067 s each on 16 vCPUs (AMD EPYC, Intel Xeon).", "r²SCAN relaxation of the stack in our DFT code, 10 runs (225 atoms): 377 to 1,140 s each on 16 vCPUs (Intel Xeon)."]}